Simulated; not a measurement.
{"formula": "PbNb2F11", "space_group": "Ibam", "property": "Bader charges", "method": {"name": "r²SCAN, with Bader's analysis of the density", "program": "our DFT code", "known_error": "In our tests on over 100 crystals, our DFT code's and VASP's mean charges of an element differed by 0.01 e in the median, and by about 0.3 e at most, in perchlorates, where our DFT code's match a calculation with all the electrons."}, "notes": ["A Bader charge is not an oxidation state: in a salt it's usually smaller, and in an alloy it also counts how the atoms share the space.", "Our own script averages the atoms' charges, and gives any maximum of the density on a bond between two like atoms of a non-metal or metalloid to those atoms.", "Electrons between the atoms, as in an electride, count as an atom's unless the density has a maximum there.", "The values leave out spin–orbit coupling.", "The remaining notes are on the crystal's structure and ground state.", "Without a U, r²SCAN can turn an insulating oxide or halide with moments into a metal.", "r²SCAN can give a metal moments that are too large, or that the real one lacks, and can choose the wrong order."], "caution": "The crystal's structure or ground state is in some doubt; see the notes after the results.", "structure": {"cell": {"a": 7.693, "b": 10.041, "c": 11.391}, "sites": [["Pb", "4a", 0, 0, 0.25], ["Nb", "8j", 0.1308, 0.3206, 0], ["F", "4d", 0.5, 0, 0], ["F", "8j", 0.1347, 0.7175, 0], ["F", "16k", 0.0984, 0.1944, 0.1271], ["F", "16k", 0.2456, 0.0757, 0.3824]], "relaxed_in": "r²SCAN", "starting_structure": "a calculated one from the Alexandria database"}, "values": {"mean_charges_e": {"Pb": 1.73, "Nb": 2.98, "F": -0.7}, "mean_basin_volumes_Å3": {"Pb": 20.2, "Nb": 9.4, "F": 14.7}}, "ground_state": {"method": "r²SCAN", "program": "our DFT code", "energy_above_hull_meV_per_atom": 35, "magnetic_order": "ferromagnetic", "kind_of_order_is_decided_in_this_method": false}, "notes_on_the_results": {"notes": ["The basins leave out 9% of the cell, where the density is under 0.001 electrons per bohr³.", "The remaining notes are on the crystal's structure and ground state.", "The magnetic order is undecided, since the lowest states are too close to rank with confidence."]}, "run_times": {"this_property": ["Our DFT code, r²SCAN single point with Bader charges (28 atoms, 256 k-points, spin-polarised): 67 s on 16 vCPUs (Intel Xeon)."]}}